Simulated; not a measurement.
{"formula": "SnTe2", "space_group": "Ibam", "property": "electric field gradients and quadrupole couplings", "method": {"name": "r²SCAN+rVV10", "program": "dft", "known_error": "In our tests on 74 crystals, 83 quadrupole couplings of various elements lay typically 10% from the measured ones, and within 25% four times in five, though small ones can be far off."}, "notes": ["The gradients are for atoms at rest. Vzz is the tensor's principal value of largest size.", "Spin–orbit coupling is left out, which can move the gradients at and beside Sn and Te. In our tests it moved some heavy elements' by next to nothing, and Bi's in Bi₂Se₃ by over half.", "The remaining notes are on the crystal's structure and ground state.", "With spin–orbit coupling a gap in r²SCAN+rVV10 is usually too narrow, so it needn't be nearer the real one than the gap without."], "caution": "The crystal's structure or ground state is in some doubt; see the notes after the results.", "values": {"sites": {"Sn": {"Vzz_1e21_V_per_m2": 1.97, "asymmetry": 0.23, "Vzz_axis": "along b"}, "Te": {"Vzz_1e21_V_per_m2": -60.6, "asymmetry": 0.27}}}, "structure": {"cell": {"a": 6.916, "b": 9.715, "c": 7.017}, "sites": [["Sn", "4a", 0, 0, 0.25], ["Te", "8j", 0.2634, 0.3559, 0]], "relaxed_in": "r²SCAN+rVV10", "starting_structure": "a calculated one from the Open Quantum Materials Database"}, "ground_state": {"method": "r²SCAN+rVV10", "program": "dft", "energy_above_hull_meV_per_atom": 101, "magnetic_order": "none"}, "notes_on_the_results": {"notes": ["By Löwdin's projections, Sn's p orbital along the axis of Vzz holds 0.76 electrons, and the two across it 0.73 each on average. These counts move charge from anions to cations, so they compare only between sites with like neighbours, and to about 0.03 electron. In our tests an imbalance of under 0.2 electron followed the gradient poorly.", "The remaining notes are on the crystal's structure and ground state.", "The crystal's relaxation moved far from the starting structure.", "Another structure of this formula, one built by analogy with a form of SnS₂, in space group P6_3mc, lies 58 meV per atom below the crystal.", "In r²SCAN+rVV10, a gap as narrow as this crystal's is often half the real one, or less."]}, "run_times": {"this_property": ["r²SCAN+rVV10 single point with electric field gradients (6 atoms, 192 k-points): 19 s on 4 vCPUs (Intel Xeon).", "r²SCAN+rVV10 single point (6 atoms, 192 k-points): 31 s on 4 vCPUs (Intel Xeon).", "Together these used 3.3 vCPU-minutes."]}}